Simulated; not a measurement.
{"formula": "Rh2S3", "space_group": "Pbcn", "property": "phonon spectrum", "method": {"name": "harmonic phonons by finite displacements in r²SCAN", "program": "The DFT code for the forces and phonopy 4.13 for the interpolation, with our own scripts for the force constants and sums", "known_error": "In our tests of r²SCAN on insulators without moments, the highest optical frequency at Γ, without any longitudinal shift, was typically 1.3% from the measured one (91 crystals) and the entropy at 298 K 1.2% (62), with nine in ten within about 6 and 4%, but one soft polar mode was 30% too low."}, "notes": ["The force constants are from frozen waves at 8 distinct wavevectors, on a superlattice that is at least 12 Å across.", "The LO–TO splitting is from Born charges and ε∞ found by perturbation theory with r²SCAN.", "The sums over the modes are given whether or not the crystal survives to each temperature, and leave out anharmonicity and thermal expansion.", "An instability between the calculated wavevectors could be missed, as could a weak one to a uniform strain.", "The Debye temperature is that of a Debye spectrum with the same mean frequency, and can lie far from the usual one, which rests on the sound waves.", "The dispersion's lines are in the reciprocal axes of the conventional cell, and run from Γ up to the wave that doubles the primitive cell. A point with * is interpolated, which is least sure for the lowest branches, and can make a real mode imaginary. At ζ = 0 the longitudinal modes have their shift for that direction.", "Wavevectors q are in the reciprocal axes of the conventional cell."], "caution": "The crystal's structure or ground state is in some doubt; see the notes after the results.", "values": {"has_imaginary_modes": false, "highest_frequency_cm-1": 434, "optical_frequencies_at_gamma_cm-1": [101, 117, 147, 148, 148, 152, 153, 159, 166, 181, 181, 182, 190, 193, 202, 209, 209, 209, 209, 217, 219, 275, 282, 284, 297, 298, 306, 306, 309, 316, 322, 330, 332, 337, 340, 341, 343, 345, 346, 346, 348, 351, 356, 360, 364, 370, 371, 374, 376, 381, 392, 400, 400, 407, 417, 426, 434], "frequencies_at_zone_boundary_cm-1": {"q = (1/2, 0, 0)": [62, 62, 69, 69, 117, 117, 155, 155, 163, 163, 171, 171, 181, 181, 188, 188, 198, 198, 202, 202, 208, 208, 210, 210, 280, 280, 285, 285, 303, 303, 310, 310, 324, 324, 329, 329, 335, 335, 339, 339, 344, 344, 349, 349, 363, 363, 363, 363, 369, 369, 375, 375, 376, 376, 403, 403, 411, 411, 429, 429], "q = (0, 0, 1/2)": [86, 86, 102, 102, 142, 142, 152, 152, 156, 156, 157, 157, 177, 177, 178, 178, 185, 185, 192, 192, 211, 211, 218, 218, 282, 282, 303, 303, 304, 304, 307, 307, 327, 327, 333, 333, 335, 335, 343, 343, 347, 347, 349, 349, 354, 354, 361, 361, 370, 370, 379, 379, 383, 383, 386, 386, 415, 415, 420, 420], "q = (0, 1/2, 0)": [92, 92, 108, 108, 143, 143, 152, 152, 156, 156, 166, 166, 174, 174, 178, 178, 188, 188, 193, 193, 202, 202, 213, 213, 280, 280, 299, 299, 303, 303, 313, 313, 316, 316, 332, 332, 335, 335, 339, 339, 344, 344, 346, 346, 357, 357, 363, 363, 365, 365, 373, 373, 393, 393, 397, 397, 412, 412, 427, 427], "q = (1/2, 1/2, 0)": [114, 114, 118, 118, 131, 131, 133, 133, 162, 162, 165, 165, 174, 174, 186, 186, 194, 194, 198, 198, 199, 199, 210, 210, 282, 282, 294, 294, 314, 314, 314, 314, 322, 322, 322, 322, 334, 334, 335, 335, 347, 347, 349, 349, 354, 354, 357, 357, 367, 367, 368, 368, 390, 390, 391, 391, 411, 411, 427, 427], "q = (1/2, 0, 1/2)": [117, 117, 117, 117, 125, 125, 125, 125, 160, 160, 160, 160, 180, 180, 180, 180, 200, 200, 200, 200, 206, 206, 206, 206, 290, 290, 290, 290, 313, 313, 313, 313, 318, 318, 318, 318, 345, 345, 345, 345, 348, 348, 348, 348, 351, 351, 351, 351, 373, 373, 373, 373, 388, 388, 388, 388, 417, 417, 417, 417], "q = (1/2, 1/2, 1/2)": [124, 124, 124, 124, 134, 134, 134, 134, 153, 153, 153, 153, 162, 162, 162, 162, 194, 194, 194, 194, 204, 204, 204, 204, 292, 292, 292, 292, 306, 306, 306, 306, 325, 325, 325, 325, 338, 338, 338, 338, 349, 349, 349, 349, 366, 366, 366, 366, 378, 378, 378, 378, 387, 387, 387, 387, 423, 423, 423, 423], "q = (0, 1/2, 1/2)": [125, 125, 125, 125, 132, 132, 132, 132, 153, 153, 153, 153, 163, 163, 163, 163, 183, 183, 183, 183, 208, 208, 208, 208, 286, 286, 286, 286, 307, 307, 307, 307, 325, 325, 325, 325, 340, 340, 340, 340, 353, 353, 353, 353, 365, 365, 365, 365, 382, 382, 382, 382, 388, 388, 388, 388, 423, 423, 423, 423]}, "dispersion_cm-1": {"(ζ, 0, 0)": {"ζ = 0": [0, 0, 0, 104, 117, 147, 147, 148, 152, 153, 159, 166, 181, 181, 182, 190, 193, 202, 209, 209, 209, 209, 217, 219, 275, 282, 284, 297, 298, 306, 307, 309, 316, 322, 330, 333, 337, 340, 341, 343, 345, 346, 346, 348, 351, 357, 360, 364, 370, 371, 374, 376, 381, 392, 400, 406, 407, 417, 426, 434], "ζ = 1/4*": [32, 35, 64, 91, 101, 142, 151, 154, 155, 155, 170, 174, 178, 180, 181, 187, 199, 200, 206, 206, 208, 208, 213, 216, 277, 281, 284, 290, 303, 305, 306, 314, 314, 324, 330, 334, 335, 337, 339, 340, 343, 348, 348, 355, 355, 357, 359, 366, 368, 370, 374, 375, 379, 386, 401, 406, 407, 415, 427, 432], "ζ = 1/2": [62, 62, 69, 69, 117, 117, 155, 155, 163, 163, 171, 171, 181, 181, 188, 188, 198, 198, 202, 202, 208, 208, 210, 210, 280, 280, 285, 285, 303, 303, 310, 310, 324, 324, 329, 329, 335, 335, 339, 339, 344, 344, 349, 349, 363, 363, 363, 363, 369, 369, 375, 375, 376, 376, 403, 403, 411, 411, 429, 429]}, "(0, ζ, 0)": {"ζ = 0": [0, 0, 0, 101, 117, 147, 147, 148, 152, 153, 159, 166, 181, 181, 182, 190, 193, 202, 209, 209, 209, 210, 217, 219, 275, 282, 284, 297, 298, 306, 306, 309, 316, 322, 330, 333, 337, 340, 341, 343, 345, 346, 347, 348, 351, 356, 360, 364, 370, 371, 374, 376, 386, 392, 400, 400, 407, 417, 426, 434], "ζ = 1/4*": [48, 57, 90, 116, 129, 133, 141, 143, 157, 157, 165, 166, 172, 178, 181, 192, 196, 199, 200, 204, 207, 208, 208, 214, 275, 281, 293, 297, 300, 306, 315, 316, 317, 324, 324, 327, 332, 336, 337, 340, 347, 348, 349, 351, 354, 356, 359, 366, 367, 368, 372, 380, 387, 388, 400, 402, 404, 415, 427, 431], "ζ = 1/2": [92, 92, 108, 108, 143, 143, 152, 152, 156, 156, 166, 166, 174, 174, 178, 178, 188, 188, 193, 193, 202, 202, 213, 213, 280, 280, 299, 299, 303, 303, 313, 313, 316, 316, 332, 332, 335, 335, 339, 339, 344, 344, 346, 346, 357, 357, 363, 363, 365, 365, 373, 373, 393, 393, 397, 397, 412, 412, 427, 427]}, "(0, 0, ζ)": {"ζ = 0": [0, 0, 0, 101, 117, 147, 148, 148, 152, 154, 159, 166, 181, 181, 182, 190, 193, 202, 209, 209, 209, 209, 217, 219, 275, 282, 284, 297, 298, 306, 306, 309, 317, 322, 330, 333, 337, 340, 341, 343, 345, 346, 346, 348, 351, 356, 364, 365, 370, 371, 374, 376, 381, 392, 400, 400, 407, 417, 426, 434], "ζ = 1/4*": [44, 56, 85, 120, 122, 137, 137, 141, 150, 156, 171, 173, 173, 176, 178, 188, 190, 193, 201, 202, 208, 211, 217, 219, 280, 283, 294, 295, 298, 305, 308, 315, 317, 330, 331, 331, 337, 338, 341, 344, 347, 347, 348, 349, 350, 356, 357, 367, 372, 375, 376, 376, 378, 385, 395, 395, 405, 416, 426, 428], "ζ = 1/2": [86, 86, 102, 102, 142, 142, 152, 152, 156, 156, 157, 157, 177, 177, 178, 178, 185, 185, 192, 192, 211, 211, 218, 218, 282, 282, 303, 303, 304, 304, 307, 307, 327, 327, 333, 333, 335, 335, 343, 343, 347, 347, 349, 349, 354, 354, 361, 361, 370, 370, 379, 379, 383, 383, 386, 386, 415, 415, 420, 420]}}, "density_of_states": {"bin_width_cm-1": 25, "percent_of_modes": [0, 0, 1, 2, 4, 6, 10, 9, 8, 0, 0, 7, 10, 15, 13, 9, 5, 2]}, "mean_frequency_cm-1": 275, "mean_frequency_by_element_cm-1": {"Rh": 194, "S": 329}, "debye_temperature_of_the_mean_frequency_K": 527, "widest_gap_cm-1": 56, "branch_groups": [{"branches": 24, "range_cm-1": [0, 219], "kinetic_energy_percent": {"Rh": 84, "S": 16}}, {"branches": 36, "range_cm-1": [275, 434], "kinetic_energy_percent": {"S": 89, "Rh": 11}}], "zero_point_energy_meV_per_atom": 51.1, "vibrational_free_energy_meV_per_atom": {"50 K": 51, "100 K": 50, "200 K": 40, "298 K": 22, "600 K": -75, "1000 K": -260}, "vibrational_entropy_J_per_K_mol_atoms": {"50 K": 0.9, "100 K": 4.6, "200 K": 14.1, "298 K": 21.9, "600 K": 37.9, "1000 K": 50.4}, "isochoric_heat_capacity_J_per_K_mol_atoms": {"50 K": 2.5, "100 K": 9.1, "200 K": 17.9, "298 K": 21.3, "600 K": 24.0, "1000 K": 24.6}, "isochoric_specific_heat_at_298_K_J_per_g_K": 0.353, "mean_on_site_force_constant_N_per_m": {"Rh": 262, "S": 215}, "rms_displacement_along_one_axis_at_298_K_Å": {"Rh": 0.056, "S": 0.062}, "rms_displacement_along_one_axis_at_0_K_Å": {"Rh": 0.031, "S": 0.042}, "rms_displacement_by_axis_at_298_K_Å": {"Rh": {"a": 0.057, "b": 0.055, "c": 0.057}, "S": {"a": 0.063, "b": 0.061, "c": 0.063}}}, "structure": {"cell": {"a": 8.514, "b": 6.005, "c": 6.163}, "sites": [["Rh", "8d", 0.1064, 0.2487, 0.0327], ["S", "4c", 0, 0.548, 0.25], ["S", "8d", 0.1515, 0.1092, 0.3935]], "relaxed_in": "r²SCAN", "starting_structure": "a measured one from the Crystallography Open Database"}, "ground_state": {"method": "r²SCAN", "program": "dft", "energy_above_hull_meV_per_atom": 0, "magnetic_order": "none"}, "notes_on_the_results": {"notes": ["The optical frequencies at Γ are without the shift of the longitudinal modes, which takes none above the highest.", "The zone's boundary is listed only where a wave doubles the cell. The softest mode there has 69% of its kinetic energy on Rh and 31% on S, and moves the atoms mostly along c.", "The remaining notes are on the crystal's structure and ground state.", "In r²SCAN, a gap as narrow as this crystal's is often half the real one, or less."]}, "run_times": {"this_property": ["r²SCAN single point, 73 runs: from 15 s (20 atoms, 192 k-points) to 1.8 min (40 atoms, 96 k-points) on 16 vCPUs (AMD EPYC), summing to 84 min.", "r²SCAN DFPT permittivity and Born charges with their ground state (20 atoms, 108 k-points, further k-points of its own for the field's response): 2.1 min on 16 vCPUs (AMD EPYC).", "phonopy, phonon spectrum and thermal properties from given force constants (20 atoms): 4 s on 4 vCPUs (AMD EPYC).", "phonopy, phonon density of states from given force constants (20 atoms): 2 s on 4 vCPUs (AMD EPYC).", "phonopy, phonon dispersion from given force constants (20 atoms): 2 s on 4 vCPUs (AMD EPYC).", "Together these used 23 vCPU-hours."]}}